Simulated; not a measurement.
{"formula": "K2IrCl5·H2O", "space_group": "Pnma", "property": "lattice thermal conductivity", "of": {"temperature_K": 600}, "method": {"name": "the phonons' Boltzmann equation with three-phonon, four-phonon and isotope scattering, and wave-like tunnelling between branches, on forces from r²SCAN", "program": "The DFT code, phono3py 4.13 and FourPhonon 1.3, with our own scripts for the force constants", "known_error": "In our tests near 300 K, some in PBEsol, crystals that were too anharmonic for this method or had imaginary modes came out at 0.3 to 4 times the measured value."}, "notes": ["The crystal is taken as perfectly ordered, and any mixing of its elements on one kind of site, as in a solid solution, would usually lower the conductivity, and greatly if their masses differ widely.", "An element's sites are numbered in the order in which the structure lists them.", "Wavevectors q are in the reciprocal axes of the conventional cell.", "The values leave out spin–orbit coupling.", "The remaining notes are on the crystal's structure and ground state.", "In our tests on compounds of Rh, Ir, Pd, Pt or Au with oxygen or a halogen, the gap in r²SCAN was typically 30 to 50% narrower than HSE06's, which may itself be too wide.", "With spin–orbit coupling a gap in r²SCAN is usually too narrow, so it needn't be nearer the real one than the gap without."], "caution": "Some of these results are doubtful; see the notes after them.", "values": {"conductivity_W_per_m_K": null}, "structure": {"cell": {"a": 13.592, "b": 9.084, "c": 7.57}, "sites": [["K", "8d", 0.1546, 0.0019, 0.1203], ["Ir", "4c", 0.3966, 0.25, 0.1971], ["O", "4c", 0.028, 0.25, 0.4439], ["H", "8d", 0.0383, 0.1634, 0.5191], ["Cl", "4c", 0.2529, 0.25, 0.3647], ["Cl", "4c", 0.3055, 0.25, 0.9304], ["Cl", "4c", 0.4908, 0.25, 0.4589], ["Cl", "8d", 0.101, 0.0094, 0.6998]], "relaxed_in": "r²SCAN", "starting_structure": "a calculated one from the Materials Project"}, "ground_state": {"method": "r²SCAN", "program": "dft", "energy_above_hull_meV_per_atom": 0, "magnetic_order": "none"}, "notes_on_the_results": {"notes": ["The conductivity isn't settled, since at 600 K the calculated widths of its phonons are on average 29.7% of their frequencies, counting none as over 100%, and we trust this perturbation theory only up to 8%. Without four-phonon scattering, whose calculated rates are unsure once they are so high, the mean width would be 11.4%. The fitted force constants give no imaginary phonon.", "The solution itself came to 0.55 W/(m K), as a mean over directions. That and the figures below may be far off, and count as no values. In our tests, crystals that were too anharmonic mostly came out at 0.4 to 0.9 times their measured conductivities, but CuI at 4 times. The force constants were fitted to the forces in 36 randomly displaced supercells, with Born charges found by perturbation theory with r²SCAN.", "By direction, the solution came to 0.30 W/(m K) along a, 0.83 along b and 0.51 along c.", "The heat capacity is 1.73 MJ/(m³ K). In displacements as large as classical thermal motion's, the cubic forces are 29% of the harmonic ones. The strongest bonds set that figure, which says little of a loosely held atom. Over all the modes, most of which carry little heat, the phonons' widths are on average 29.7% of their frequencies, and would be 11.4% without four-phonon scattering. Four-phonon collisions make 32% of the scattering of those that carry the heat.", "Half of the heat is carried by phonons below 21 cm⁻¹, and nine tenths below 55, in a spectrum that reaches 3451 and whose widest gap runs from 1626 to 3390. Half is carried by free paths of over 4.9 nm, in modes that hold 0.42% of the heat capacity. Half is carried by phonons that are faster than 1.6 km/s, and half by those that live longer than 2.8 ps. These medians follow whichever modes still carry the heat, so more scattering can raise them. Those figures are of the mean over directions. In the worst one, half of the heat is carried by modes that hold 0.21% of the heat capacity, and the carriers' velocities have a median component that way of 1.4 km/s, and their lifetimes a median of 2.8 ps. In the best, those are 0.20%, 1.5 km/s and 2.8 ps.", "By frequency, in steps of 20 cm⁻¹ from zero, the shares of the heat are 40, 45, 6, 2, 1 and 1%, with 4% above 120. By branch, counted from the lowest at each wavevector, the first 6 carry 33, 25, 21, 1, 3 and 1%, and the other 126 together 16%.", "These are the 8 modes with the largest shares of the heat on this mesh of 105 wavevectors, each with its number of equivalent wavevectors, its frequency, speed and lifetime, and their joint share: branch 3 at q = (0, 0, 1/7), ×2, 15 cm⁻¹, 2.3 km/s, 8.8 ps, 5.8%; branch 3 at q = (0, 1/5, 0), ×2, 21 cm⁻¹, 2.7 km/s, 4.9 ps, 5.3%; branch 1 at q = (1/3, 1/5, 1/7), ×8, 18 cm⁻¹, 1.6 km/s, 3.1 ps, 4.0%; branch 1 at q = (0, 1/5, 1/7), ×4, 10 cm⁻¹, 1.5 km/s, 7.0 ps, 3.8%; branch 2 at q = (1/3, 1/5, 1/7), ×8, 22 cm⁻¹, 1.7 km/s, 2.8 ps, 3.6%; branch 3 at q = (0, 1/5, 1/7), ×4, 29 cm⁻¹, 2.6 km/s, 2.1 ps, 3.6%; branch 2 at q = (1/3, 0, 0), ×2, 15 cm⁻¹, 1.8 km/s, 6.0 ps, 3.5%; branch 1 at q = (0, 0, 1/7), ×2, 11 cm⁻¹, 1.8 km/s, 9.0 ps, 3.4%. The modes nearest Γ also stand for the longer waves that the mesh misses, so their shares, and those of the lowest frequencies, depend on the mesh. The four-phonon rates are sampled at random, so the lifetime and share of a mode that is scattered mostly that way can be far off.", "It would be 13% higher without four-phonon scattering, the same with one isotope of each element, and the same by relaxation times. Tunnelling between modes gives 81% of it, or 0.44 W/(m K), which is left out of the shares of the heat above. Our own correction for the longest sound waves, which phono3py's mesh samples poorly, gives 4% of the conductivity. In grains of 100 nm, whose walls scatter every phonon, it is 0.54 W/(m K), or 98% as much. That includes 0.44 W/(m K) of tunnelling, which was calculated again with the walls' scattering added to the modes' widths. Of the heat in those grains, tunnelling aside, half is carried below 22 cm⁻¹ and nine tenths below 57, and the lowest three branches carry 77%. With tunnelling, the conductivity within such a grain is 0.30 W/(m K) along a, 0.82 along b and 0.50 along c. Tunnelling isn't calculated again for the mean values without four-phonon scattering and with one isotope of each element, but is held at 0.44 W/(m K).", "By the fitted force constants, the lowest optical mode at Γ is 35 cm⁻¹, with 73% of its kinetic energy on Cl (41% on Cl4 and 15% on Cl2) and 25% on K; and the lowest mode of the waves that double the cell, at q = (1/2, 0, 0), is 21 cm⁻¹, moving the atoms mostly along b, with 40% of its kinetic energy on Ir, 40% on Cl (17% on Cl4) and 16% on K. Under 40 cm⁻¹ the fit can be off by tens of cm⁻¹, and can hide a weak instability. A mode can be low because its atoms are heavy, so these shares needn't show which atom is held most loosely.", "At 600 K its phonons are strongly damped. Heat then also shifts their frequencies, which is left out, and can change the value by a third or more. The widths and the four-phonon share may be too high, and the conductivity too low, since the crystal has stiff bonds, with phonons up to 3451 cm⁻¹, and where such bonds swing, as in a molecular ion, this method can overstate four-phonon scattering. Hydrogen's zero-point motion is large, and its effect on the force constants is left out. In our test, r²SCAN gave LiH 1.5 times its measured conductivity, and NaH 3 times a pressed pellet's.", "A separate calculation of its harmonic spectrum, by frozen waves, found no imaginary mode at its own wavevectors.", "The remaining notes are on the crystal's structure and ground state.", "The ground state's band edges weren't searched for again with spin–orbit coupling, so its gap with that may be too wide."]}, "run_times": {"this_property": ["Drawing of randomly displaced supercells: 3 s on 4 vCPUs (AMD EPYC).", "r²SCAN single point, 40 runs: from 6 s (132 atoms, 1 k-point) to 66 s (220 atoms, 2 k-points) on 16 vCPUs, summing to 20 min.", "r²SCAN DFPT permittivity and Born charges with their ground state (44 atoms, 18 k-points, further k-points of its own for the field's response): 78 s on 16 vCPUs (Intel Xeon).", "phono3py and FourPhonon, phonon Boltzmann transport with three-phonon scattering and randomly sampled four-phonon processes, after a fit of force constants to given forces (44 atoms, 105 three-phonon q-points): 6.5 min on 16 vCPUs (Intel Xeon).", "Together these used 7.3 vCPU-hours."]}}